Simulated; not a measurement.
{"material": "amorphous SiO₂/largely crystalline HfO₂ with an oxide layer of 75% Sn and 25% Na", "family": "dipole layers between amorphous silica and largely crystalline hafnia", "design": {"dopant": "Na", "codopant": "Sn", "share": 75}, "added_cations_1e14_per_cm2": {"Na": 1.81, "Sn": 5.44}, "method": "Learned potentials made this structure. NEP89 quenched the two films, and PET-MAD relaxed them, and then, with every mass set to 25 u, melted the middle of the stack at 5000 K, held it at 3200 K for 4.5 ps, cooled it to 1400 K in 9 ps and then to 100 K, and relaxed it. r²SCAN at 500 eV (PAW, Γ point, dipole correction) then relaxed it for up to 12 steps, towards 0.12 eV/Å. Atoms tagged 0 stayed where the potentials put them, and those tagged 2 moved as one body. The undoped stacks' and crystalline oxides' values were calculated beforehand in the DFT code, with the same PAW files. A threshold shift is the vacuum step of a blank, which is the same stack with a layer of HfO₂, less this stack's.", "check_against_measurements": "This method missed its check: for six elements, differences between mean shifts were 0.32 V off, where 0.25 was allowed and predicting no change gives 0.44. That supports a large change's direction, and not its size. The other quantities are unchecked. No measured shift was compared for Na. No measured shift was compared for Sn.", "limits": "There is no silicon channel, gate metal or fixed charge, and the layer was put at the interface by hand. The potentials have no explicit long-range electrostatics. PET-MAD's energies favour large dipoles more than r²SCAN's do, so it probably exaggerates differences between layers. The slab's free faces can set its gap. The melt's height is fixed by an assumed volume for each oxide, which the added thickness mostly repeats.", "note": "This is one small glass. Its step scatters from glass to glass by 0.6 to 1.2 V, depending on the layer, so only the mean of many is a prediction. A state's shares are as the DFT code divides it among the atoms, and another division would give other shares.", "zero_of_the_shifts": "The blank only adds HfO₂ to HfO₂, which should shift nothing, yet its vacuum step lies 0.26 ± 0.05 V from that of the stack with no layer, for an unknown cause. So the zero of these shifts is unsure by about that much, and those from the blank were mostly more negative than the measured ones.", "threshold_shift_of_all_cells_V": {"mean": -0.454, "standard_error": 0.077, "cells": 123, "mean_from_the_stack_with_no_layer": -0.196}, "r2SCAN": {"vacuum_step_hafnia_less_silica_eV": -0.565, "slab_gap_eV": 2.042, "highest_filled_state_shares": {"Si": 0.0, "O": 0.95, "Hf": 0.05, "Na": 0.0, "Sn": 0.0}, "lowest_empty_state_shares": {"Si": 0.02, "O": 0.57, "Hf": 0.04, "Na": 0.0, "Sn": 0.37}, "threshold_shift_V": -0.84, "largest_force_left_eV_per_angstrom": 0.438, "dopants": {"Na": {"effective_coordination_number": 5.07, "oxygen_bond_angstrom": 2.414, "share_of_its_oxygens_on_Si": 0.27, "share_of_its_oxygens_on_Hf": 0.73}, "Sn": {"effective_coordination_number": 5.24, "oxygen_bond_angstrom": 2.057, "share_of_its_oxygens_on_Si": 0.13, "share_of_its_oxygens_on_Hf": 0.78}}, "Si_O_Si_bridges": 45, "oxygens_on_one_Si": 6, "O_O_bonds": 0}, "structure_from_the_learned_potentials": {"cell_angstrom": [10.5, 10.5, 29.0], "elements": "Si O Si O O Si Si O Si O O O O Si O Si O O O O Si O Si O O Si Si Si O O O O Si O O Si O O O Si O O O Si O Si O O O O O O O Si Si O O O O O O O Si Si Si O Si O O Si O O O Hf O O O Hf Hf O Hf O O O O O O O O O O Hf O O O Hf O O O Hf O O O O O Hf O O O Hf O Hf O Hf Hf O Hf O O O O O Hf Hf O Hf Hf O O O Hf O Hf Hf O O Hf O O O Hf O Hf Hf Na O Sn Sn O Sn O O O O O Na O O O O O Sn Sn Sn O", "tags": "000011000110111111111010000111101010110101001101010011001110000000001100122111212212122122211111112122112221221221221211122211112212211221222111111111111111111111111", "positions_angstrom": [[4.75, 7.036, 8.625], [2.42, 5.132, 5.879], [0.911, 1.338, 6.144], [9.968, 1.146, 5.375], [8.329, 0.335, 11.877], [7.309, 5.651, 9.348], [4.015, 5.354, 6.257], [6.361, 6.863, 8.835], [9.177, 10.267, 5.808], [9.986, 8.014, 9.493], [1.93, 3.978, 15.5], [8.077, 5.046, 7.978], [2.489, 2.818, 13.157], [4.586, 0.31, 10.991], [6.276, 4.913, 10.442], [1.975, 9.458, 11.212], [2.398, 4.229, 10.665], [0.224, 6.685, 11.619], [4.571, 0.834, 9.46], [1.874, 8.894, 9.667], [1.385, 4.59, 9.418], [4.184, 5.686, 7.866], [4.312, 7.888, 11.441], [8.884, 2.545, 8.09], [4.571, 6.675, 5.469], [6.017, 2.934, 6.232], [1.333, 4.062, 6.473], [7.364, 1.341, 11.109], [2.99, 0.259, 11.359], [4.46, 4.343, 12.285], [5.121, 9.29, 11.231], [9.097, 10.41, 7.448], [9.764, 2.727, 10.745], [2.568, 8.235, 5.488], [5.781, 1.267, 11.711], [8.727, 3.839, 7.117], [0.506, 9.768, 11.807], [7.159, 0.949, 9.564], [7.56, 3.459, 6.027], [9.448, 7.304, 10.827], [10.188, 4.301, 6.479], [8.126, 2.789, 11.073], [1.618, 2.688, 5.638], [0.97, 7.788, 8.841], [1.35, 6.206, 9.085], [9.439, 9.761, 12.36], [4.386, 8.223, 7.565], [10.446, 2.716, 12.189], [6.209, 0.022, 7.484], [9.94, 1.272, 9.946], [0.701, 8.116, 7.306], [10.209, 9.089, 5.288], [10.425, 3.964, 9.882], [2.844, 4.127, 12.239], [6.171, 10.5, 5.854], [0.667, 1.459, 7.744], [8.428, 6.156, 10.392], [1.916, 5.197, 13.122], [3.995, 7.21, 10.011], [5.818, 1.536, 5.392], [7.659, 10.104, 5.278], [1.819, 3.884, 7.994], [4.148, 8.184, 5.942], [5.887, 1.155, 8.593], [1.2, 8.951, 6.002], [4.926, 4.071, 5.839], [9.696, 1.158, 8.334], [5.078, 9.391, 5.352], [6.873, 4.907, 13.115], [5.783, 5.288, 11.975], [1.77, 10.483, 6.014], [5.759, 2.565, 7.803], [4.79, 8.774, 17.105], [4.336, 2.499, 23.298], [0.336, 9.503, 21.709], [8.454, 6.372, 16.739], [4.21, 1.037, 19.778], [7.907, 10.486, 18.511], [7.002, 7.749, 22.195], [2.825, 9.531, 18.516], [4.339, 5.998, 23.297], [3.193, 0.75, 23.72], [7.641, 4.016, 16.013], [5.635, 7.748, 23.667], [4.825, 2.508, 15.435], [0.338, 6.001, 21.709], [5.587, 9.502, 21.711], [7.488, 1.301, 14.77], [0.384, 4.249, 23.664], [8.112, 2.499, 21.906], [8.115, 5.999, 21.904], [2.441, 5.622, 16.57], [1.534, 4.226, 20.003], [8.388, 9.234, 16.661], [6.746, 4.339, 20.038], [4.909, 5.735, 19.587], [9.828, 7.722, 18.942], [1.569, 0.811, 20.094], [8.443, 4.249, 23.717], [0.379, 5.964, 19.565], [5.584, 2.5, 21.711], [3.195, 7.75, 23.719], [5.978, 0.83, 17.836], [1.551, 7.641, 20.129], [0.333, 2.498, 21.707], [9.588, 2.498, 23.294], [3.192, 4.25, 23.722], [9.687, 0.018, 19.243], [5.634, 4.248, 23.667], [9.591, 9.498, 23.298], [8.47, 1.498, 17.226], [9.588, 5.998, 23.294], [0.386, 0.75, 23.666], [0.576, 3.355, 13.938], [1.751, 4.249, 22.193], [2.865, 9.5, 21.907], [2.941, 2.106, 15.679], [5.587, 5.999, 21.71], [6.337, 6.27, 18.221], [9.362, 4.714, 19.1], [4.187, 3.746, 19.805], [8.445, 0.751, 23.722], [4.338, 9.5, 23.296], [7.001, 0.749, 22.196], [6.223, 3.379, 17.882], [0.851, 9.442, 19.402], [7.685, 4.798, 18.085], [6.74, 8.851, 18.763], [2.862, 2.5, 21.908], [2.866, 5.998, 21.907], [5.722, 2.359, 19.56], [5.635, 0.751, 23.669], [1.751, 0.749, 22.192], [4.744, 9.49, 19.206], [9.752, 5.018, 14.074], [8.113, 9.5, 21.913], [1.753, 7.749, 22.193], [7.137, 0.965, 20.119], [8.444, 7.746, 23.721], [0.386, 7.751, 23.665], [7.001, 4.249, 22.193], [2.635, 2.326, 17.579], [9.158, 0.554, 15.483], [2.63, 2.46, 19.524], [9.629, 2.366, 19.87], [10.259, 7.571, 14.918], [6.609, 7.871, 16.93], [6.588, 2.142, 16.364], [0.173, 1.851, 15.091], [9.956, 7.726, 16.927], [6.521, 7.042, 15.108], [2.624, 7.312, 15.579], [2.825, 8.278, 12.051], [5.249, 6.824, 12.201], [9.535, 9.915, 13.93], [5.845, 2.704, 13.459], [2.845, 0.166, 15.441], [4.523, 7.661, 19.885], [3.68, 5.621, 17.989], [0.772, 9.231, 17.144], [8.782, 8.348, 11.867], [0.541, 6.56, 13.519], [7.839, 5.569, 14.798], [2.8, 9.065, 16.552], [0.806, 6.13, 17.494]]}, "structure_after_r2SCAN": {"cell_angstrom": [10.5, 10.5, 29.0], "elements": "Si O Si O O Si Si O Si O O O O Si O Si O O O O Si O Si O O Si Si Si O O O O Si O O Si O O O Si O O O Si O Si O O O O O O O Si Si O O O O O O O Si Si Si O Si O O Si O O O Hf O O O Hf Hf O Hf O O O O O O O O O O Hf O O O Hf O O O Hf O O O O O Hf O O O Hf O Hf O Hf Hf O Hf O O O O O Hf Hf O Hf Hf O O O Hf O Hf Hf O O Hf O O O Hf O Hf Hf Na O Sn Sn O Sn O O O O O Na O O O O O Sn Sn Sn O", "tags": "000011000110111111111010000111101010110101001101010011001110000000001100122111212212122122211111112122112221221221221211122211112212211221222111111111111111111111111", "positions_angstrom": [[4.75, 7.036, 8.625], [2.42, 5.132, 5.879], [0.911, 1.338, 6.144], [9.968, 1.146, 5.375], [8.364, 0.265, 11.855], [7.332, 5.663, 9.336], [4.015, 5.354, 6.257], [6.361, 6.863, 8.835], [9.177, 10.267, 5.808], [10.012, 8.004, 9.522], [2.067, 3.821, 15.412], [8.077, 5.046, 7.978], [2.62, 2.764, 13.067], [4.607, 0.295, 10.989], [6.31, 4.903, 10.399], [2.005, 9.44, 11.182], [2.479, 4.222, 10.626], [0.263, 6.67, 11.679], [4.577, 0.838, 9.462], [1.91, 8.885, 9.632], [1.414, 4.581, 9.429], [4.184, 5.686, 7.866], [4.328, 7.874, 11.425], [8.884, 2.545, 8.09], [4.571, 6.675, 5.469], [6.017, 2.934, 6.232], [1.333, 4.062, 6.473], [7.399, 1.275, 11.099], [3.013, 0.237, 11.35], [4.585, 4.322, 12.252], [5.135, 9.267, 11.181], [9.097, 10.41, 7.448], [9.794, 2.672, 10.749], [2.568, 8.235, 5.488], [5.825, 1.219, 11.703], [8.727, 3.839, 7.117], [0.525, 9.733, 11.733], [7.175, 0.944, 9.544], [7.56, 3.459, 6.027], [9.497, 7.261, 10.856], [10.188, 4.301, 6.479], [8.158, 2.732, 11.103], [1.618, 2.688, 5.638], [0.97, 7.788, 8.841], [1.341, 6.196, 9.086], [9.48, 9.697, 12.333], [4.386, 8.223, 7.565], [10.512, 2.557, 12.159], [6.209, 0.022, 7.484], [9.94, 1.233, 9.931], [0.701, 8.116, 7.306], [10.209, 9.089, 5.288], [10.471, 3.927, 9.918], [2.971, 4.105, 12.191], [6.171, 10.5, 5.854], [0.667, 1.459, 7.744], [8.477, 6.134, 10.364], [2.07, 5.171, 13.074], [3.992, 7.183, 10.006], [5.818, 1.536, 5.392], [7.659, 10.104, 5.278], [1.819, 3.884, 7.994], [4.148, 8.184, 5.942], [5.887, 1.155, 8.593], [1.2, 8.951, 6.002], [4.926, 4.071, 5.839], [9.696, 1.158, 8.334], [5.078, 9.391, 5.352], [7.051, 4.989, 12.99], [5.87, 5.313, 11.938], [1.77, 10.483, 6.014], [5.759, 2.565, 7.803], [4.644, 8.537, 16.858], [4.353, 2.313, 23.007], [0.352, 9.317, 21.419], [8.344, 6.35, 16.716], [4.222, 0.847, 19.495], [7.869, 10.362, 18.249], [7.019, 7.563, 21.904], [2.728, 9.334, 18.25], [4.355, 5.812, 23.006], [3.21, 0.564, 23.429], [7.723, 4.032, 15.806], [5.652, 7.562, 23.377], [4.976, 2.343, 15.102], [0.355, 5.815, 21.419], [5.603, 9.316, 21.421], [7.774, 1.336, 14.566], [0.4, 4.063, 23.374], [8.129, 2.313, 21.616], [8.131, 5.814, 21.614], [2.404, 5.539, 16.294], [1.545, 4.05, 19.669], [8.36, 9.179, 16.48], [6.74, 4.138, 19.77], [4.821, 5.559, 19.365], [9.865, 7.631, 18.723], [1.568, 0.643, 19.808], [8.459, 4.064, 23.427], [0.413, 5.78, 19.291], [5.6, 2.314, 21.42], [3.211, 7.564, 23.428], [6.058, 0.766, 17.492], [1.561, 7.452, 19.853], [0.35, 2.312, 21.416], [9.604, 2.312, 23.004], [3.208, 4.064, 23.432], [9.669, -0.131, 18.963], [5.65, 4.062, 23.376], [9.607, 9.312, 23.007], [8.557, 1.46, 17.093], [9.604, 5.812, 23.004], [0.403, 0.564, 23.376], [0.695, 3.265, 13.847], [1.768, 4.064, 21.903], [2.881, 9.314, 21.617], [3.096, 1.941, 15.376], [5.603, 5.813, 21.419], [6.245, 6.135, 18.063], [9.355, 4.593, 18.874], [4.176, 3.567, 19.505], [8.461, 0.565, 23.431], [4.355, 9.314, 23.006], [7.018, 0.564, 21.906], [6.191, 3.303, 17.587], [0.8, 9.275, 19.202], [7.655, 4.693, 17.892], [6.609, 8.748, 18.52], [2.878, 2.314, 21.618], [2.882, 5.812, 21.617], [5.73, 2.2, 19.248], [5.651, 0.565, 23.378], [1.767, 0.563, 21.902], [4.629, 9.268, 19.046], [9.966, 4.888, 13.999], [8.13, 9.314, 21.623], [1.77, 7.563, 21.903], [7.102, 0.799, 19.848], [8.461, 7.561, 23.43], [0.402, 7.565, 23.375], [7.017, 4.063, 21.903], [2.79, 2.032, 17.29], [9.346, 0.501, 15.415], [2.641, 2.256, 19.222], [9.704, 2.23, 19.497], [9.739, 7.265, 14.703], [6.519, 7.72, 16.745], [6.719, 2.103, 16.094], [0.376, 1.744, 15.008], [9.858, 7.68, 16.727], [6.554, 6.964, 14.927], [2.246, 7.218, 15.098], [2.842, 8.258, 12.03], [5.282, 6.824, 12.174], [9.681, 9.807, 13.894], [6.229, 2.806, 13.299], [2.945, -0.005, 15.082], [4.391, 7.47, 19.708], [3.6, 5.575, 17.728], [0.693, 9.182, 16.741], [8.786, 8.302, 11.855], [0.731, 6.563, 13.572], [8.074, 5.656, 14.659], [2.711, 8.987, 16.264], [0.751, 6.022, 17.184]]}, "run_times": ["melt and quench of 2 cells with the learned potential PET-MAD, 64 runs (165 atoms): 2,116 to 9,102 s each on 4 vCPUs (AMD EPYC, Intel Xeon).", "r²SCAN relaxation, 128 runs (165 atoms): 138 to 1,027 s each on 16 vCPUs (AMD EPYC, Intel Xeon).", "HSE06 single point, 4 runs (165 atoms): 750 to 912 s each on 16 vCPUs (Intel Xeon)."]}